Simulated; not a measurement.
{"material": "amorphous Sn₅₄Zn₃₅In₁₁ oxide", "family": "amorphous oxide semiconductors", "design": {"base": "Sn", "second": "Zn", "second_percent": 35, "third": "In", "third_percent": 11, "fourth": null, "fourth_percent": 0}, "nominal_atomic_percent": {"In": 4.24, "O": 61.46, "Sn": 20.81, "Zn": 13.49}, "method": "One cell of this glass, which learned potentials quenched from the melt and DFT then relaxed. One cell's values scatter about the glass's. Springs kept the hot anions from pairing. So fast a quench leaves more disorder than a real glass has, and the composition may really crystallise or unmix. VASP then calculated the cells in r²SCAN+rVV10 at one k-point, without spin. A cell counts as relaxed if no force is over 0.15 eV/Å. A learned potential proposes how the ions follow a strain or a field, and directions in which it slides are pinned. That can leave one cell's modulus a fifth too high. The moduli are Voigt's averages, an upper bound. Neighbours are counted within 1.32 times the cation's usual distance to its three nearest anions, and their means are over the cations. The mean bond length averages each kind of bond's median. The formation energy is from the elements' crystals and molecules, whose runs had their own cutoff and k-meshes, with no correction. The electrons' responses are plain r²SCAN's. ε∞ is from our DFT code, by perturbation theory on a 3×3×3 mesh, with the cells as VASP had relaxed them. The ions' part of κ is VASP's, with Born charges from a finite field at one k-point. The spectrum is VASP's, of independent electrons on a 3×3×3 mesh, with the empty bands raised by HSE06's shift. Tauc's line is fitted where α is 30,000 to 200,000 per cm, and no gap is given where it ends well below the cells' lowest transitions. The index is at 633 nm, from our DFT code's ε∞, with that spectrum's dispersion.", "check_against_measurements": {"summary": "Against measurements on dense films and bulk glasses of oxides and oxynitrides, this method's mean error, and its root-mean-square error in a change, were: density 1% low and 5% (45 cases); Young's modulus 18% low and 21% (29 cases); index 1% high and 3% (34 cases); dielectric constant κ 3% low and 37% (76 cases); Tauc gap 13% low and 23% (31 cases, and 1 with no value). Over amorphous materials of all sorts, they were 1% high and 2% for 50 bond lengths, and 1% high and 13% for 53 coordination numbers. No formation energy or thermal conductivity was compared. Those cases had ε∞ from VASP's finite field at one k-point, so the index and κ with our DFT code's ε∞ haven't been compared with measurements.", "properties": {"density": {"bar": "met", "least_change_taken_as_resolved": "12%"}, "Young's modulus": {"bar": "missed, with an error in a change of 21% (23% among films), against a bar of 11% and 64% for predicting no change", "least_change_taken_as_resolved": "26%"}, "refractive index": {"bar": "missed, with an error in a change of 4.1% among films, against a bar of 3.5% and 19% for predicting no change", "least_change_taken_as_resolved": "7%"}, "dielectric constant κ": {"bar": "missed, with an error in a change of 37% (45% among films), against a bar of 15% and 90% for predicting no change", "least_change_taken_as_resolved": "57%"}, "mean bond length": {"bar": "missed, with an error in a change of 2.7% among films, against a bar of 2% and 22% for predicting no change", "least_change_taken_as_resolved": "4%"}, "mean coordination number": {"bar": "missed, with an error in a change of 13% (15% among films), against a bar of 10% and 69% for predicting no change", "least_change_taken_as_resolved": "17%"}}}, "atoms_in_the_cell": {"In": 4, "O": 62, "Sn": 21, "Zn": 14}, "density_g_per_cm3": 6.403, "youngs_modulus_gpa": 113.02, "mean_coordination": 5.359, "mean_bond_length_angstrom": 2.061, "formation_energy_ev_per_atom": -1.727, "static_dielectric_constant": 14.942, "refractive_index": 2.127, "bulk_modulus_gpa": 115.904, "shear_modulus_gpa": 42.251, "electronic_dielectric_constant": 4.298, "hse06_gap_between_levels_at_gamma_ev": 2.327, "failures": [], "structure_from_the_learned_potential": {"cubic_cell_side_angstrom": 10.812, "positions_angstrom": {"In": [[7.896, 6.256, 3.325], [5.108, 10.515, 0.11], [6.707, 0.886, 7.025], [1.954, 7.846, 6.619]], "O": [[7.04, 4.098, 9.117], [9.914, 7.525, 1.313], [3.086, 2.861, 2.688], [9.055, 10.289, 0.471], [5.786, 5.928, 2.842], [2.883, 0.04, 4.148], [5.613, 3.226, 3.834], [8.746, 2.485, 0.741], [0.03, 7.566, 7.376], [5.448, 2.204, 8.16], [3.423, 2.768, 10.62], [1.602, 8.682, 9.699], [7.531, 0.174, 4.114], [8.4, 8.133, 6.64], [8.16, 5.174, 5.271], [6.309, 8.815, 10.722], [1.008, 6.252, 2.492], [4.088, 4.44, 8.968], [3.898, 0.008, 9.22], [4.185, 7.165, 9.506], [2.507, 3.083, 5.65], [1.059, 3.81, 0.789], [7.179, 6.42, 0.333], [5.406, 10.346, 2.383], [0.657, 1.542, 2.549], [5.231, 4.86, 6.227], [9.04, 7.969, 9.483], [7.555, 8.23, 2.448], [1.247, 6.263, 10.535], [9.471, 1.963, 8.84], [8.987, 5.258, 7.694], [3.298, 0.277, 1.112], [5.981, 9.837, 6.094], [9.045, 2.242, 3.892], [9.413, 5.084, 10.369], [7.473, 2.685, 6.181], [3.932, 8.236, 1.273], [1.504, 9.102, 1.946], [8.972, 0.176, 6.48], [9.112, 4.772, 2.294], [9.563, 7.234, 4.266], [6.656, 7.52, 4.762], [1.621, 7.773, 4.589], [1.125, 4.117, 8.797], [3.527, 5.283, 3.997], [4.362, 7.505, 6.394], [1.793, 1.403, 8.051], [0.339, 5.272, 5.488], [0.447, 0.844, 5.373], [6.509, 6.43, 7.878], [3.81, 5.458, 0.881], [4.622, 1.226, 6.034], [5.958, 3.811, 0.932], [10.501, 3.129, 6.734], [10.079, 9.858, 3.148], [4.394, 8.675, 4.116], [7.651, 10.598, 8.697], [2.519, 5.895, 7.178], [2.624, 9.717, 7.027], [10.801, 10.293, 8.315], [6.376, 1.326, 10.617], [0.959, 0.75, 10.759]], "Sn": [[1.918, 10.548, 9.252], [4.459, 6.07, 7.872], [9.584, 6.504, 6.15], [6.482, 9.333, 3.715], [3.405, 9.735, 2.573], [4.857, 6.598, 4.604], [4.574, 4.222, 2.398], [2.482, 4.602, 10.266], [1.427, 4.211, 6.842], [9.534, 0.341, 4.506], [9.093, 9.375, 7.962], [3.988, 10.162, 5.687], [10.706, 1.235, 7.315], [5.438, 3.079, 9.939], [8.35, 1.055, 10.247], [7.098, 4.471, 7.075], [8.216, 8.414, 0.553], [10.632, 5.523, 1.082], [0.199, 8.044, 3.131], [5.238, 7.011, 0.375], [2.126, 1.964, 1.158]], "Zn": [[1.706, 5.752, 4.176], [4.428, 3.158, 5.361], [7.027, 2.068, 3.935], [7.854, 4.278, 0.692], [0.187, 7.406, 9.327], [9.267, 3.525, 5.314], [9.927, 2.7, 2.188], [6.464, 8.041, 6.722], [0.069, 10.586, 1.418], [7.979, 6.121, 9.296], [9.949, 3.839, 8.983], [3.702, 1.53, 7.837], [1.876, 1.756, 4.256], [2.237, 7.814, 0.474]]}}, "structure_relaxed_by_dft": {"cubic_cell_side_angstrom": 10.802, "positions_angstrom": {"In": [[7.88, 6.252, 3.313], [5.11, 10.511, 0.111], [6.713, 0.881, 7.022], [1.946, 7.84, 6.627]], "O": [[7.037, 4.093, 9.089], [9.904, 7.509, 1.316], [3.082, 2.847, 2.678], [9.05, 10.274, 0.473], [5.759, 5.964, 2.793], [2.871, 0.035, 4.137], [5.615, 3.249, 3.828], [8.749, 2.478, 0.738], [0.018, 7.563, 7.368], [5.454, 2.198, 8.142], [3.422, 2.754, 10.6], [1.61, 8.657, 9.661], [7.53, 0.189, 4.105], [8.387, 8.14, 6.617], [8.143, 5.17, 5.256], [6.294, 8.799, 10.742], [1.001, 6.229, 2.504], [4.083, 4.429, 8.95], [3.903, 0.0, 9.206], [4.193, 7.135, 9.536], [2.499, 3.097, 5.631], [1.053, 3.793, 0.792], [7.188, 6.412, 0.344], [5.395, 10.337, 2.391], [0.661, 1.522, 2.543], [5.229, 4.868, 6.217], [9.03, 7.966, 9.475], [7.551, 8.233, 2.454], [1.246, 6.25, 10.526], [9.451, 1.958, 8.826], [8.977, 5.263, 7.68], [3.292, 0.265, 1.107], [5.971, 9.837, 6.078], [9.061, 2.258, 3.893], [9.405, 5.079, 10.362], [7.462, 2.673, 6.152], [3.92, 8.191, 1.311], [1.498, 9.082, 1.932], [8.96, 0.174, 6.469], [9.107, 4.762, 2.301], [9.553, 7.226, 4.255], [6.648, 7.506, 4.762], [1.615, 7.77, 4.593], [1.123, 4.111, 8.8], [3.529, 5.277, 3.993], [4.346, 7.505, 6.399], [1.792, 1.415, 8.042], [0.324, 5.257, 5.489], [0.451, 0.852, 5.372], [6.503, 6.432, 7.874], [3.787, 5.433, 0.885], [4.608, 1.237, 6.016], [5.948, 3.828, 0.914], [10.486, 3.133, 6.743], [10.071, 9.84, 3.156], [4.378, 8.659, 4.116], [7.64, 10.574, 8.696], [2.511, 5.889, 7.187], [2.612, 9.719, 7.025], [10.794, 10.284, 8.301], [6.374, 1.332, 10.603], [0.958, 0.738, 10.732]], "Sn": [[1.92, 10.529, 9.224], [4.459, 6.073, 7.875], [9.567, 6.509, 6.138], [6.481, 9.336, 3.722], [3.393, 9.713, 2.569], [4.841, 6.61, 4.595], [4.564, 4.212, 2.393], [2.478, 4.59, 10.258], [1.426, 4.203, 6.846], [9.532, 0.352, 4.496], [9.088, 9.363, 7.951], [3.973, 10.165, 5.678], [10.691, 1.237, 7.306], [5.435, 3.077, 9.919], [8.345, 1.049, 10.24], [7.097, 4.466, 7.049], [8.209, 8.403, 0.556], [10.624, 5.514, 1.084], [0.203, 8.031, 3.126], [5.242, 6.981, 0.429], [2.118, 1.948, 1.143]], "Zn": [[1.705, 5.733, 4.185], [4.424, 3.168, 5.363], [7.046, 2.112, 4.012], [7.85, 4.265, 0.698], [0.176, 7.384, 9.324], [9.318, 3.569, 5.278], [9.938, 2.705, 2.179], [6.448, 8.044, 6.725], [0.069, 10.557, 1.407], [7.968, 6.111, 9.289], [9.933, 3.835, 8.975], [3.698, 1.535, 7.829], [1.884, 1.766, 4.235], [2.249, 7.797, 0.451]]}}, "run_times": ["r²SCAN response to a field in our DFT code, 4 runs (99 to 101 atoms): 28 to 36 s each on one H100."]}